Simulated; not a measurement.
{"formula": "Sc3Mg2Cu3", "space_group": "Immm", "property": "optical response and colour of a metal", "method": {"name": "r²SCAN", "program": "dft", "known_error": "In our tests on 21 metals, its reflectance near 633 nm missed the measured one by 4 percentage points in the median, but by 19 to 28 in copper, TiN and AuAl₂, and in an earlier test by 38 in VN."}, "notes": ["The spectrum is that of independent particles, without local fields or spin–orbit coupling. The free electrons' damping isn't calculated, but taken as 0.1 eV. The transitions between bands are smeared by 0.1 eV, and their lifetimes, which would smooth peaks and dips, are left out.", "A reflectance is a flat surface's at normal incidence, and the colour is that of its mirror reflection in daylight. They and ε are means over polarisations. The film is free-standing and has that mean ε, and the sunlight is AM1.5G. The sphere is far smaller than the wavelength, and a value for a range is a mean over photon energy.", "r²SCAN puts the filled d bands of Cu too high, so any transitions from them begin too low, in a true metal by some tenths of an eV.", "The lowest plasmon is taken as the first energy at which ε₁ rises through zero with an ε₂ under 2, or under 5 if that zero is sharp. The strongest peak of energy loss can lie far higher. Over 8 eV ε₁ often grazes zero, so the plasmon can be many eV wide, and another zero could have counted. Its energy hasn't been tested against measurement."], "values": {"unscreened_plasma_energy_of_free_electrons_eV": 4.55, "least_unscreened_plasma_energy_over_polarisations_eV": 4.29, "polarisation_of_plasmon_and_onset": "along a", "lowest_plasmon_eV": 12.53, "interband_onset_eV": null, "reflectance_percent": {"450 nm": 42, "550 nm": 56, "633 nm": 62, "650 nm": 63}, "permittivity_at_633_nm": {"ε1": -8.3, "ε2": 13}, "interband_ε2": {"0.5 eV": 63, "0.75 eV": 32, "1 eV": 22, "1.25 eV": 20, "1.5 eV": 18, "2 eV": 12, "3 eV": 7.5, "5 eV": 9.4}, "plasmonic_quality_−ε1/ε2_at_633_nm": 0.62, "colour_CIELAB": {"L*": 79, "a*": 1, "b*": 14, "C*": 14}, "sunlight_absorbed_by_an_opaque_piece_percent": 38, "daylight_through_a_10_nm_film_percent": 39, "width_of_hyperbolic_range_eV": 0.0, "absorption_of_a_small_sphere_in_water_um2_per_um3": {"400 to 700 nm": 27, "700 to 1350 nm": 6.1}, "mean_interband_ε2_from_800_to_2500_nm": 27}, "structure": {"cell": {"a": 3.205, "b": 4.725, "c": 19.247}, "sites": [["Sc", "2a", 0, 0, 0], ["Sc", "4j", 0.5, 0, 0.383], ["Mg", "4i", 0, 0, 0.2281], ["Cu", "2c", 0.5, 0.5, 0], ["Cu", "4j", 0.5, 0, 0.115]], "relaxed_in": "r²SCAN", "starting_structure": "a calculated one from the Alexandria database"}, "ground_state": {"method": "r²SCAN", "program": "dft", "energy_above_hull_meV_per_atom": 47, "magnetic_order": "none"}, "notes_on_the_results": {"notes": ["The free electrons' plasma energy is 4.55 eV (4.8 along a, 4.5 along b and 4.3 along c). The plasmon is given for light polarised along a, where the crystal conducts best. That polarisation's ε₁ first rises through zero at 3.17 eV, but with an ε₂ of 8.2 that is too damped to count as a plasmon. The lowest zero that is sharp, or has little loss, is the plasmon at 12.53 eV.", "Up to 8 eV, the mean ε₂ of the transitions between bands has a local peak of 10 at 4.3 eV. For light polarised along a, the ε₂ of the transitions between bands is already over 1 at 0.3 eV, the lowest energy that is looked at, so no onset is given. A clear window, in which it stays under 1 just above the plasmon, is looked for only where the plasmon lies under 5 eV.", "At 633 nm, depending on the polarisation, it reflects 63% along a, 57% along b and 66% along c, a contrast of 9 points.", "The absorption of a small sphere of it in water has no strong, clear peak between 0.5 and 5 eV, but rises to 57 μm² per μm³ by 5 eV. The sphere's plasmon needs ε₁ near −3.5 and a small ε₂.", "From 2.53 eV to 3.37 eV, ε₁ is negative for one polarisation and positive for another, and that is the widest of several such stretches. But to count as hyperbolic it has to be larger in size than ε₂ in both, and no such range is 0.05 eV wide. Within that stretch it comes nearest at 2.96 eV, where ε is −1.1 + 8.1i along a, 1.6 + 7.3i along b and −1.6 + 7.2i along c."]}, "run_times": {"this_property": ["r²SCAN single point with independent-particle optics (8 atoms, 405 k-points, 115 bands, k·p interpolation between the k-points): 93 s on 4 vCPUs (AMD EPYC)."]}}